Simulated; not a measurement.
{"title": "Diffusion of C through TaSi₂, as an interstitial", "series": ["C in silicides, between the sites", "Light impurities in TaSi₂, between the sites"], "method": "Plane-wave PAW DFT in VASP 6.6.1, in a neutral periodic cell of the ideal crystal, of fixed size, with no spin–orbit coupling. The supercells have no spin, though PBEsol tested the guest's main structures for a moment. The learned potentials PET-OMat-S 1.0 and PET-MAD-S 1.6 proposed structures and shaped the optimiser's steps, and give none of the values. r²SCAN relaxed them with quicker settings: a coarse 2×2×2 k-mesh, a smearing of 0.2 eV, a cutoff of 400 eV, and softer PAW datasets, some with fewer semicore shells. Those also gave the guest's force constants, by central differences with the host held still. Its final energies are single points at 500 eV, with the recommended or harder datasets, on a 5×4×4 mesh in the coarse mesh's density (Harris's energy), extrapolated from a smearing of 0.1 eV to none. For those each structure was given any symmetry that it had within 0.1 Å, and stretched to those datasets' lattice, which was relaxed at 800 eV. r²SCAN+rVV10, PBEsol and RPBE gave single points at those structures on the coarse mesh, stretched to each one's own lattice (for r²SCAN+rVV10 only to first order, by the pressure), and take r²SCAN's correction for the mesh and its force constants. Each relaxed its own gases and elements.", "search": "Between them the potentials found 18 forms and tried 154 paths. r²SCAN's runs on those that could matter numbered 39 for single points, 1 for relaxations and 12 for searches for saddles. Each new saddle that converged was followed down to its ends. Twenty random cases were searched again, harder and from another seed but with the same potentials. They gave no path that was over 0.02 eV (1%) lower. The guest may push out a host atom that stays near, but the crystal has no other defect. In a real film, grain boundaries are often much faster than the lattice.", "definitions": "A migration barrier is the highest saddle of the lowest path found on which the guest can travel without end in those directions, over its lowest form. Directions are on the conventional cell's three axes. The diffusivity is a lone interstitial's, from harmonic transition-state theory for each hop found, summed over the crystal's network of them. It counts only the guest's own vibrations, and leaves out the host's, tunnelling, recrossing, expansion, melting and changes of phase. The theory fails where a barrier is under a few kT, and an error of 0.1 eV is 0.75 decades at 400 °C. The activation energy and D₀ are those of the tangent to ln D against 1/kT. The permeability is the interstitials' steady flux times a film's thickness, with 1 bar of each named gas on one side and no guest on the other. It assumes a dilute solution, surfaces in equilibrium with the gases, and that no compound of the guest forms, so under a reactive gas it's only a coefficient, to be scaled down to the guest's real activity. A relaxation volume is the defect's swelling of the crystal at a fixed shape: the rise in the cell's pressure times its volume, over the bulk modulus for an even scaling of the perfect crystal. A free crystal's can differ much where the crystal is anisotropic or its atoms shift under pressure, and a small one even in sign. The strain energy is roughly what the even swelling would release, and hasn't been taken off.", "known_errors": "The main method was set against measurements of B, C, N or O in compounds: 1 of its activation energies was off by 8% (0.17 eV too high). That had too few cases for a verdict. Any other quantity here is unchecked. In tests, a still finer mesh moved barriers by up to 0.04 eV (3%) in eight cases, harder datasets at 600 eV by up to 0.01 eV (1%) in six, and a self-consistent density by as much in five. The fine mesh's own correction can be 0.2 eV (about 10%), so the path that the coarse one chose may not be quite the lowest. The cell's size wasn't tested. Relaxation volumes come from the coarse mesh, and were up to 12% off for five interstitials, and probably about 20% for copper's vacancy, though one doubtful test gave 50%. A hop that seemed to lie well under the highest had only one single point, which can miss its top.", "host": {"name": "TaSi₂", "structure": "CrSi₂ type", "space_group": "P6_222 (180)", "r²SCAN lattice constants, Å": [4.782, 4.781, 6.559], "r²SCAN bulk modulus, under a uniform stretch with no relaxation, GPa": 198, "supercell": "162 sites, about 13 Å or more from their images", "formation energy, eV per atom": {"r²SCAN": -0.45, "r²SCAN+rVV10": -0.48, "PBEsol": -0.58, "RPBE": -0.45}, "r²SCAN mean Bader charges, e": {"Ta": 0.93, "Si": -0.47}}, "traps": "In r²SCAN, the Si vacancy binds this guest by 1.99 eV. In r²SCAN, the Ta vacancy binds this guest by 1.03 eV. With vacancies in equilibrium, r²SCAN has at most about 10^-2 of the guests as interstitials at 400 °C. So a measured diffusivity would be that much lower, unless the guest moves faster with vacancies, which wasn't calculated. Such traps lower the effective diffusivity, but not the steady permeation by interstitials.", "values": {"migration barrier along [0 0 1], eV": {"static": {"r²SCAN": 0.82, "r²SCAN+rVV10": 0.79, "PBEsol": 0.75, "RPBE": 0.72}, "with zero-point energies": {"r²SCAN": 0.77, "r²SCAN+rVV10": 0.75, "PBEsol": 0.71, "RPBE": 0.68}}, "migration barrier in all three dimensions, eV": {"static": {"r²SCAN": 0.82, "r²SCAN+rVV10": 0.81, "PBEsol": 0.75, "RPBE": 0.72}, "with zero-point energies": {"r²SCAN": 0.77, "r²SCAN+rVV10": 0.75, "PBEsol": 0.71, "RPBE": 0.68}}, "agreement": "r²SCAN, r²SCAN+rVV10, PBEsol and RPBE put the lowest static barrier from 0.57 to 0.82 eV, a spread of 30% of r²SCAN's value.", "diffusivity in the fastest direction": {"direction, in r²SCAN at 400 °C": "along [0 0 1]", "log₁₀ D, with D in m²/s": {"100 °C": {"r²SCAN": -16.7, "r²SCAN+rVV10": -16.5, "PBEsol": -13.6, "RPBE": -15.3}, "400 °C": {"r²SCAN": -11.9, "r²SCAN+rVV10": -11.7, "PBEsol": -10.4, "RPBE": -11.1}, "800 °C": {"r²SCAN": -9.6, "r²SCAN+rVV10": -9.5, "PBEsol": -8.8, "RPBE": -9.1}}, "activation energy at 400 °C, eV": {"r²SCAN": 0.8, "r²SCAN+rVV10": 0.79, "PBEsol": 0.55, "RPBE": 0.7}, "log₁₀ D₀ at 400 °C, with D₀ in m²/s": {"r²SCAN": -5.8, "r²SCAN+rVV10": -5.8, "PBEsol": -6.2, "RPBE": -5.8}}, "diffusivity in the slowest direction": {"direction, in r²SCAN at 400 °C": "within the (0 0 1) plane", "log₁₀ D, with D in m²/s": {"100 °C": {"r²SCAN": -17.1, "r²SCAN+rVV10": -16.8, "PBEsol": -15.7, "RPBE": -15.3}, "400 °C": {"r²SCAN": -12.2, "r²SCAN+rVV10": -12.0, "PBEsol": -11.3, "RPBE": -11.3}, "800 °C": {"r²SCAN": -9.9, "r²SCAN+rVV10": -9.7, "PBEsol": -9.2, "RPBE": -9.3}}, "activation energy at 400 °C, eV": {"r²SCAN": 0.83, "r²SCAN+rVV10": 0.8, "PBEsol": 0.75, "RPBE": 0.69}, "log₁₀ D₀ at 400 °C, with D₀ in m²/s": {"r²SCAN": -6.0, "r²SCAN+rVV10": -6.0, "PBEsol": -5.7, "RPBE": -6.1}}, "log₁₀ of the permeability in the fastest direction, in atoms m⁻¹ s⁻¹": {"under CH₄ and H₂": {"100 °C": {"r²SCAN": -42.6, "r²SCAN+rVV10": -41.3, "PBEsol": -39.0, "RPBE": -40.3}, "400 °C": {"r²SCAN": -11.2, "r²SCAN+rVV10": -10.5, "PBEsol": -9.4, "RPBE": -9.9}, "800 °C": {"r²SCAN": 3.6, "r²SCAN+rVV10": 4.1, "PBEsol": 4.6, "RPBE": 4.4}}}}, "the lowest form, in r²SCAN": {"form": "The guest lies 1.47 Å from the nearest site, which is one of Si.", "guest's nearest atoms' distances, Å": {"Si": [1.76, 1.76], "Ta": [2.0]}, "guest's Bader charge, e": -2.38, "guest's Bader volume, Å³": 12.0, "quanta of the guest's vibrations, meV": [55, 95, 113], "relaxation volume, Å³": 11.7, "strain energy of the fixed cell, eV": 0.04, "atoms around the guest (x y z from it, Å)": "Si -0.17 -1.65 0.61; Si 0.17 1.65 0.61; Ta 0.00 0.00 -2.00; Ta -2.28 0.00 0.41; Ta 2.28 0.00 0.41; Si -1.24 -0.75 2.67; Si 1.24 0.75 2.67; Si -2.32 -1.43 -1.82; Si 2.32 1.43 -1.82; Si 0.07 2.75 -1.82; Si -0.07 -2.75 -1.82; Si 2.45 -1.42 -1.81; Si -2.45 1.42 -1.81"}, "the highest saddle for travel along [0 0 1], in r²SCAN": {"on a hop in which": "the guest moves 1.57 Å", "form": "The guest lies 1.13 Å from the nearest site, which is one of Si.", "guest's nearest atoms' distances, Å": {"Si": [1.74], "Ta": [1.92]}, "guest's Bader charge, e": -1.8, "guest's Bader volume, Å³": 11.1, "quanta of the guest's vibrations across the path, meV": [41, 132], "relaxation volume, Å³": 9.7, "strain energy of the fixed cell, eV": 0.02, "atoms around the guest (x y z from it, Å)": "Si 1.50 -0.87 0.00; Ta -1.66 0.96 0.00; Ta -0.25 -1.16 -2.08; Ta 0.88 0.80 2.08; Si 0.87 2.31 -0.02; Si -1.57 -1.90 0.02; Si -1.61 -0.57 2.23; Si -0.31 1.68 -2.23; Si 2.21 0.13 -2.23; Si 0.99 -1.98 2.23; Si -2.70 0.09 -2.20; Si -1.42 2.30 2.20; Ta 3.38 0.83 -0.01; Ta 0.97 -3.35 0.01"}, "the highest saddle for travel in all three dimensions, in r²SCAN": {"on a hop in which": "the guest moves 1.53 Å", "form": "The guest lies 1.52 Å from the nearest site, which is one of Si.", "guest's nearest atoms' distances, Å": {"Si": [1.82, 2.05], "Ta": [2.0, 2.0]}, "guest's Bader charge, e": -2.04, "guest's Bader volume, Å³": 11.4, "quanta of the guest's vibrations across the path, meV": [74, 98], "relaxation volume, Å³": 12.3, "strain energy of the fixed cell, eV": 0.04, "atoms around the guest (x y z from it, Å)": "Si -1.08 -1.19 0.85; Ta -0.99 0.46 -1.67; Ta 1.77 0.47 0.82; Si -0.72 1.80 0.67; Si 1.60 -0.98 -1.44; Si 1.52 1.88 -1.50; Si 1.66 -2.32 0.76; Si -0.95 -2.37 -1.53; Si 0.40 1.15 2.94; Ta -3.26 0.39 0.70; Ta 0.39 -1.70 2.96"}, "path": {"about": "These hops can be repeated without end, with any steps between forms that differ by under 0.35 Å, which are taken to have no barrier and aren't listed. Energies here are r²SCAN's with the quicker settings, which can be 0.1 eV or more off, over form A, which is the lowest. A form with no energy wasn't fully relaxed in DFT, and its shape may be a learned potential's.", "forms": {"A": {"energy, eV": 0.0, "form": "The guest lies 1.47 Å from the nearest site, which is one of Si.", "guest's nearest atoms' distances, Å": {"Si": [1.76, 1.76], "Ta": [2.0]}}, "B": {"energy, eV": null, "form": "The guest lies 1.75 Å from the nearest site, which is one of Ta.", "guest's nearest atoms' distances, Å": {"Si": [1.89, 1.9], "Ta": [1.99, 2.0]}}}, "hops": [{"from": "A", "to": "B", "in which": "the guest moves 1.53 Å", "top, eV": 0.82}, {"from": "B", "to": "A", "in which": "the guest moves 1.53 Å", "top, eV": 0.82}]}, "run_times": ["a perfect crystal, relaxed in r²SCAN in VASP, 5 runs (1 to 9 atoms): 60 to 698 s each on 32 vCPUs (AMD EPYC, Intel Xeon).", "a perfect crystal, relaxed in PBEsol in VASP, 4 runs (1 to 9 atoms): 35 to 310 s each on 32 vCPUs (AMD EPYC, Intel Xeon).", "a perfect crystal, relaxed in RPBE in VASP, 4 runs (1 to 9 atoms): 33 to 345 s each on 32 vCPUs (AMD EPYC, Intel Xeon).", "a perfect crystal, relaxed in r²SCAN+rVV10 in VASP, 4 runs (1 to 9 atoms): 68 to 308 s each on 32 vCPUs (AMD EPYC, Intel Xeon).", "a reference gas, relaxed in r²SCAN in VASP, with its vibrations, 2 runs (2 to 5 atoms): 197 to 443 s each on 16 vCPUs (AMD EPYC).", "a reference gas, relaxed in PBEsol in VASP, with its vibrations, 2 runs (2 to 5 atoms): 195 to 223 s each on 16 vCPUs (AMD EPYC).", "a reference gas, relaxed in RPBE in VASP, with its vibrations, 2 runs (2 to 5 atoms): 90 to 269 s each on 16 vCPUs (AMD EPYC, Intel Xeon).", "a reference gas, relaxed in r²SCAN+rVV10 in VASP, with its vibrations, 2 runs (2 to 5 atoms): 550 to 2,214 s each on 16 vCPUs (AMD EPYC).", "single points in r²SCAN and r²SCAN+rVV10 in VASP, with Bader charges by critic2, and r²SCAN's levels on the fine mesh, 8 runs (162 to 163 atoms): 3,279 to 10,900 s each on 32 vCPUs (AMD EPYC, Intel Xeon).", "a PBEsol single point in VASP, on the coarse mesh, 8 runs (162 to 163 atoms): 905 to 2,875 s each on 16 vCPUs (AMD EPYC, Intel Xeon).", "a RPBE single point in VASP, on the coarse mesh, 8 runs (162 to 163 atoms): 1,089 to 1,982 s each on 16 vCPUs (AMD EPYC, Intel Xeon).", "a search for forms and paths with the learned potential PET-OMat-S 1.0, which only proposes structures (163 atoms): 1,787 s on 8 vCPUs (AMD EPYC).", "a search for forms and paths with the learned potential PET-MAD-S 1.6, which only proposes structures (163 atoms): 4,710 s on 8 vCPUs (AMD EPYC).", "the choice of the next runs, with any further paths from the learned potential PET-OMat-S 1.0, 9 runs: 2 to 381 s each on 4 vCPUs (AMD EPYC, Intel Xeon).", "a r²SCAN single point in VASP, to screen a proposed structure, 39 runs (163 atoms): 761 to 2,565 s each on 16 vCPUs (AMD EPYC, Intel Xeon).", "a r²SCAN relaxation in VASP, with the guest's force constants (163 atoms): 3,685 s on 32 vCPUs (AMD EPYC).", "a r²SCAN search for a saddle in VASP, with the guest's force constants and a descent to its ends, 10 runs (163 atoms): 1,221 to 17,849 s each on 32 vCPUs (AMD EPYC, Intel Xeon).", "a r²SCAN search for a saddle in VASP, from an elastic band, with the guest's force constants and a descent to its ends, 2 runs (163 atoms): 5,054 to 20,120 s each on 32 vCPUs (AMD EPYC, Intel Xeon).", "PBEsol single points in VASP, with and without spin, 2 runs (163 atoms): 3,685 to 4,096 s each on 16 vCPUs (AMD EPYC)."]}